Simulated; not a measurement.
{"formula": "BaCu5Ga7", "space_group": "Imm2", "property": "optical response and colour of a metal", "method": {"name": "r²SCAN", "program": "dft", "known_error": "In our tests on 21 metals, its reflectance near 633 nm missed the measured one by 4 percentage points in the median, but by 19 to 28 in copper, TiN and AuAl₂, and in an earlier test by 38 in VN."}, "notes": ["The spectrum is that of independent particles, without local fields or spin–orbit coupling. The free electrons' damping isn't calculated, but taken as 0.1 eV. The transitions between bands are smeared by 0.1 eV, and their lifetimes, which would smooth peaks and dips, are left out.", "A reflectance is a flat surface's at normal incidence, and the colour is that of its mirror reflection in daylight. They and ε are means over polarisations. The film is free-standing and has that mean ε, and the sunlight is AM1.5G. The sphere is far smaller than the wavelength, and a value for a range is a mean over photon energy.", "r²SCAN puts the filled d bands of Cu too high, so any transitions from them begin too low, in a true metal by some tenths of an eV.", "The lowest plasmon is taken as the first energy at which ε₁ rises through zero with an ε₂ under 2, or under 5 if that zero is sharp. The strongest peak of energy loss can lie far higher. Over 8 eV ε₁ often grazes zero, so the plasmon can be many eV wide, and another zero could have counted. Its energy hasn't been tested against measurement."], "values": {"unscreened_plasma_energy_of_free_electrons_eV": 5.04, "least_unscreened_plasma_energy_over_polarisations_eV": 4.89, "polarisation_of_plasmon_and_onset": "none, as they are those of the mean ε", "lowest_plasmon_eV": 13.14, "interband_onset_eV": null, "reflectance_percent": {"450 nm": 67, "550 nm": 69, "633 nm": 70, "650 nm": 70}, "permittivity_at_633_nm": {"ε1": -15, "ε2": 32}, "interband_ε2": {"0.5 eV": 89, "0.75 eV": 59, "1 eV": 56, "1.25 eV": 48, "1.5 eV": 42, "2 eV": 30, "3 eV": 13, "5 eV": 6.8}, "plasmonic_quality_−ε1/ε2_at_633_nm": 0.47, "colour_CIELAB": {"L*": 87, "a*": 0, "b*": 1, "C*": 1}, "sunlight_absorbed_by_an_opaque_piece_percent": 30, "daylight_through_a_10_nm_film_percent": 15, "width_of_hyperbolic_range_eV": 0.0, "absorption_of_a_small_sphere_in_water_um2_per_um3": {"400 to 700 nm": 11, "700 to 1350 nm": 3.0}, "mean_interband_ε2_from_800_to_2500_nm": 57}, "structure": {"cell": {"a": 5.172, "b": 8.993, "c": 8.902}, "sites": [["Ba", "2a", 0, 0, 0], ["Cu", "2b", 0, 0.5, 0.2615], ["Cu", "8e", 0.2482, 0.2495, 0.7486], ["Ga", "2a", 0, 0, 0.3537], ["Ga", "2a", 0, 0, 0.6489], ["Ga", "2b", 0, 0.5, 0.7426], ["Ga", "4d", 0, 0.274, 0.4925], ["Ga", "4d", 0, 0.3523, 0.012]], "relaxed_in": "r²SCAN", "starting_structure": "a calculated one from the Alexandria database"}, "ground_state": {"method": "r²SCAN", "program": "dft", "energy_above_hull_meV_per_atom": 116, "magnetic_order": "none"}, "notes_on_the_results": {"notes": ["The free electrons' plasma energy is 5.04 eV (5.3 along a, 4.9 along b and 4.9 along c). With the transitions between bands, the lowest plasmon lies at 13.14 eV, where the mean ε₁ rises through zero and ε₂, with the free electrons' part, is 0.67.", "The mean ε₂ of the transitions between bands is already over 1 at 0.3 eV, the lowest energy that is looked at, so no onset is given. A clear window, in which it stays under 1 just above the plasmon, is looked for only where the plasmon lies under 5 eV.", "At 633 nm, depending on the polarisation, it reflects 73% along a, 67% along b and 69% along c, a contrast of 7 points by the unrounded values.", "The absorption of a small sphere of it in water has no strong, clear peak between 0.5 and 5 eV, but rises to 72 μm² per μm³ by 5 eV. The sphere's plasmon needs ε₁ near −3.5 and a small ε₂."]}, "run_times": {"this_property": ["r²SCAN single point with independent-particle optics (13 atoms, 320 k-points, 80-point k-mesh for the optics, 168 bands, k·p interpolation between the k-points): 4.3 min on 4 vCPUs (AMD EPYC)."]}}